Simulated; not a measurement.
{"formula": "Li5IrO6", "space_group": "C2/m", "property": "Mössbauer parameters", "of": {"nucleus": "193Ir"}, "method": {"name": "r²SCAN", "program": "dft", "known_error": "These runs use the DFT code's usual PAW data, as the ground state did."}, "notes": ["The hyperfine field rests on the calculated magnetic order, leaves out its orbital and dipolar parts, which can be as large, and isn't given as a value. It has hardly been tested at this nucleus, and may be several times off.", "Spin–orbit coupling is left out, which can move the gradients at and beside Ir. In our tests it moved some heavy elements' by next to nothing, and Bi's in Bi₂Se₃ by over half.", "The gradients are those of the magnetic state, whose order, uneven filling of the orbitals or slight distortion can give a site a gradient or an asymmetry that the structure's symmetry forbids.", "The gradient at Ir depends on how its open d shell is filled, which spin–orbit coupling, left out here, can change. In our tests on four salts of Fe with nearly degenerate d orbitals, the splittings were mostly 1.6 to 3 times too large.", "The remaining notes are on the crystal's structure and ground state.", "Without a U, r²SCAN can turn an insulating oxide or halide with moments into a metal.", "The magnetic orders were compared without spin–orbit coupling, which is strong on Ir, and can change which is lowest.", "r²SCAN can give a metal moments that are too large, or that the real one lacks, and can choose the wrong order."], "values": {"sites": {"Ir": {"isomer_shift_mm_per_s": 1.64, "quadrupole_splitting_mm_per_s": 0.79, "Vzz_1e21_V_per_m2": 5.1, "asymmetry": 0.18, "Vzz_axis": "at 54° to its shortest bond (to O)", "contact_hyperfine_field_T": null}}}, "structure": {"cell": {"a": 5.027, "b": 8.701, "c": 4.977, "beta": 109.99}, "sites": [["Li", "2a", 0, 0, 0], ["Li", "4g", 0, 0.3212, 0], ["Li", "4h", 0, 0.1678, 0.5], ["Ir", "2d", 0, 0.5, 0.5], ["O", "4i", 0.2709, 0, 0.732], ["O", "8j", 0.234, 0.345, 0.7373]], "relaxed_in": "r²SCAN", "starting_structure": "a calculated one from the Alexandria database"}, "ground_state": {"method": "r²SCAN", "program": "dft", "energy_above_hull_meV_per_atom": 0, "magnetic_order": "ferromagnetic"}, "notes_on_the_results": {"notes": ["The parameters are for atoms at rest. Velocities are for the γ ray of 73 keV. The splitting has the sign of eQVzz, for the ground level's tabulated quadrupole moment Q of +751 mb (Stone, IAEA, INDC(NDS)-0833, 2021).", "At Ir the calculation gives a contact hyperfine field of −65.9 T, counted as positive along the crystal's net spin moment.", "By Löwdin's projections in the DFT code, Ir's d orbitals hold 6.48 electrons, and dxy + dx²−y² − (dxz + dyz)/2 − dz² is +0.05, with z along the axis of Vzz. These counts move charge from anions to cations, so they compare only between sites with like neighbours, and to about 0.03 electron. A positive imbalance makes Vzz more positive, but uneven p orbitals, which aren't counted, often outweigh it.", "The isomer shift is against Ir metal, from the density at the nucleus by a straight line that is fitted to the measured shifts of 7 sites. So few sites make the known error itself unsure, and five of them are complex ions, which we calculated in salts of our own choice."]}, "run_times": {"this_property": ["r²SCAN single point with electric field gradients (12 atoms, 13×13×13 k-mesh, spin-polarised): 68 s on 16 vCPUs (Intel Xeon).", "r²SCAN single point with electric field gradients on a coarser k-mesh as a check (12 atoms, 10×10×10 k-mesh, spin-polarised): 47 s on 4 vCPUs (Intel Xeon).", "r²SCAN single point (12 atoms, 1,280 k-points, spin-polarised): 58 s on 16 vCPUs (Intel Xeon).", "Together these used 37 vCPU-minutes."]}}